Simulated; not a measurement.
{"formula": "CuMg2InS4", "space_group": "I-42m", "property": "point defect", "of": {"defect": "Cu on Mg's site"}, "method": {"name": "HSE06 supercell at one k-point, with the atoms held where r²SCAN left them after a search in PBEsol, and corrected for its size", "program": "VASP 6.6.1, with our DFT code for the band gap and the permittivities, and pydefect 0.10.1 for the correction"}, "notes": ["Charges from +1 to −3 were calculated, in a supercell of 48 atoms whose images lie 10.5 Å apart. There, at one mean-value k-point, away from Γ, VASP relaxed 16 defect structures with PBEsol, and then, with r²SCAN, the best at each charge that the defect held. A relaxation stops, often at its first step in the second functional, once it is predicted to gain under 4 meV more in the first or 8 meV in the second, and that gain is counted. One that runs out of steps may have up to 50 meV left. The size correction (after Kumagai and Oba) uses a static permittivity of 7.9 to 8.0 by axis.", "VASP then ran HSE06 on four of the defect's structures and on the perfect cell, with the atoms held. Those are the states that were stable in r²SCAN or might become so, with any other spin that lay lowest in PBEsol but that neither of the two could hold, and the hybrid hasn't tested any other charge. The valence-band top is the perfect cell's highest level, moved by r²SCAN's step from its k-point to the true top, and the gap of 2.4 eV is HSE06's by our DFT code.", "Where Cu has a partly filled d or f shell, its levels are less sure, since its structures and spins come from semilocal functionals, and a hybrid too can misplace such a shell.", "Each charge's spin was chosen at a k-point that splits degenerate levels, and in PBEsol unless another came close there, so a higher one may be the true one. Only the nearest neighbours are listed, so longer bonds may be left out.", "The remaining notes are on the crystal's structure and ground state.", "r²SCAN puts Cu's and Ag's filled d levels too high, so such a compound's gap is typically 0.6 to 1.1 eV too narrow, and can close."], "caution": "Some of these results are doubtful; see the notes after them.", "values": {"host_band_gap_eV": 2.4, "stable_charges": [0, -1], "further_charges_may_be_stable": true, "transition_levels": [{"charges": "0/-1", "above_valence_band_eV": 0.83, "below_conduction_band_eV": 1.57}]}, "structure": {"cell": {"a": 5.609, "c": 11.159}, "sites": [["Cu", "2a", 0, 0, 0], ["Mg", "4d", 0, 0.5, 0.25], ["In", "2b", 0, 0, 0.5], ["S", "8i", 0.2385, 0.2385, 0.1223]], "relaxed_in": "r²SCAN", "starting_structure": "a calculated one, made by putting other elements into a structure from the Materials Project or the Crystallography Open Database and relaxing it with the learned potential PET-OMat"}, "ground_state": {"method": "r²SCAN", "program": "our DFT code", "energy_above_hull_meV_per_atom": 28, "magnetic_order": "none"}, "notes_on_the_results": {"notes": ["A charge of +1 isn't counted, since its last carriers may belong to the host, and stay near the defect only in so small a cell. But it may be a real state of the defect.", "As the Fermi level rises through the gap, the defect's charge seems to go from +1 to 0, then −1. (+1/0) isn't settled, and came out 0.05 eV above the valence-band top and 2.35 eV below the conduction-band bottom. (0/−1) lies 0.83 eV above the valence-band top and 1.57 eV below the conduction-band bottom.", "Counting from the valence-band top, the study from r²SCAN's energies, in the same gap, has (0/−1) at 1.24 eV.", "At a charge of −1, it has 4 S at 2.33 Å, where Mg had 4 S at 2.44 Å. At a charge of 0, with one unpaired electron and 45% of the atoms' spin on one Cu, it has 4 S at 2.32 to 2.36 Å, where Mg had 4 S at 2.44 Å. At a charge of +1, with two unpaired electrons and 57% of the atoms' spin on five Cu, it has 4 S at 2.32 Å, where Mg had 4 S at 2.44 Å.", "HSE06 often makes so wide a gap too narrow, by a few tenths of an eV or, in the widest, by over 2 eV, so levels may lie further from one edge or both than is given, and one just inside the true gap may be missed."], "on_the_method": {"known_error": "This sort of defect wasn't checked systematically, but donors' levels deeper than 0.1 eV were 0.3 eV from measured ones on average, and anion vacancies' 0.5 eV."}}, "run_times": {"this_property": ["Our DFT code, r²SCAN single point (8 atoms, 75 k-points): 8 s on 4 vCPUs (AMD EPYC).", "Our DFT code, HSE06 single point (8 atoms, 75 k-points): 22 s on 16 vCPUs (AMD EPYC).", "Our DFT code, r²SCAN single point with band energies (8 atoms, 5×5×5 k-mesh, bands at 4 k-points): 8 s on 4 vCPUs (AMD EPYC).", "Our DFT code, r²SCAN DFPT Γ-point phonons, permittivity and Born charges with their ground state (8 atoms, 5×5×5 k-mesh, further k-points of its own for the field's response): 29 s on 16 vCPUs (AMD EPYC).", "pydefect, finite-size charge corrections, 25 runs: 2 to 3 s each on 4 vCPUs, summing to 55 s.", "Its runs, timed or not, include those on the perfect crystal, and the semilocal search for the defect's structures."]}}